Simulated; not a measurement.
{"formula": "La6S5", "space_group": "C2/m", "property": "relaxed structure and formation energy", "method": {"name": "r²SCAN+rVV10", "program": "dft"}, "notes": ["A learned potential took the relaxation's first steps, and DFT finished it. No distortion of lower symmetry was looked for, except any that an order of spins or orbitals brings, so the crystal may be unstable against one.", "The hull is built from a list of measured and predicted phases of these elements, in the same method. Most of those were relaxed by a learned potential and then loosely by DFT, which in a few left the potential's cell as it was.", "The states at the Fermi level are averaged over about 0.1 eV.", "A label such as La1 counts that element's sites, in the structure's order.", "The formation energy is relative to double hcp La and orthorhombic S₈.", "Our list of phases has no other structure of this formula, so none was compared."], "values": {"formation_energy_eV_per_atom": -2.202, "energy_above_hull_meV_per_atom": 40, "cohesive_energy_eV_per_atom": 5.91, "band_gap_eV": 0.0, "states_at_fermi_level_per_eV_per_atom": 0.57, "unenhanced_sommerfeld_coefficient_mJ_per_K2_per_mol_of_atoms": 1.34, "density_g_per_cm3": 5.49, "volume_Å3_per_atom": 27.33, "magnetic_order": "none", "dimensions_of_bonding": 3, "is_polar": false, "nearest_neighbours_Å": {"La–S": 2.88}, "neighbours": {"La1": "5 S (1 at 2.88, 2 at 2.92 and 2 at 2.93 Å) [LaS₅ square pyramid]", "La2": "5 S (1 at 2.88, 1 at 2.92 and 3 at 2.93 Å) [LaS₅ square pyramid]", "S1": "6 La (2 at 2.88 and 4 at 2.93 Å)", "S2": "6 La (2 at 2.88 and 4 at 2.92 Å)", "S3": "6 La at 2.93 Å"}, "lowest_mixture_of_other_formulas": [{"formula": "LaS", "space_group": "Fm-3m", "share_of_atoms": 0.909, "formation_energy_eV_per_atom": -2.466, "structure_is_from": "the Materials Project"}, {"formula": "La", "share_of_atoms": 0.091}], "energy_above_that_mixture_meV_per_atom": 40}, "structure": {"cell": {"a": 7.189, "b": 12.401, "c": 7.156, "beta": 109.48}, "sites": [["La", "4i", 0.2483, 0, 0.7561], ["La", "8j", 0.2473, 0.1691, 0.2466], ["S", "2a", 0, 0, 0], ["S", "4g", 0, 0.3329, 0], ["S", "4h", 0, 0.1659, 0.5]], "relaxed_in": "r²SCAN+rVV10", "before_relaxation": {"source": "a calculated one from the Alexandria database", "space_group": "C2/m", "cell": {"a": 7.195, "b": 12.419, "c": 7.179, "beta": 109.49}, "sites": [["La", "4i", 0.2469, 0, 0.7565], ["La", "8j", 0.247, 0.1692, 0.2467], ["S", "2a", 0, 0, 0], ["S", "4g", 0, 0.3329, 0], ["S", "4h", 0, 0.1661, 0.5]]}}, "notes_on_the_results": {"notes": ["Through its 5 S, each La shares edges with 8 La, and corners with 9 La (La–S–La 91 to 180°).", "The relaxed crystal is itself among the listed phases, one from Alexandria.", "No lower state came from starting with parallel spins."], "on_the_method": {"known_error": "On compounds with a large volume per atom in our tests, it missed measured formation enthalpies by 0.06 eV per atom and volumes by 1.7% on average. Its competing phases and elements may have used any of our builds. Put on one zero, their energies agreed within 0.13 meV per atom in nine of ten, but about one magnetic run in fifty ended in another state."}}, "run_times": {"relaxation_and_ground_state": ["The learned potential PET-MAD, first guess at the structure, which DFT may not use (11 atoms): 14 s on 4 vCPUs (AMD EPYC).", "r²SCAN+rVV10 single point (11 atoms, 36 k-points, spin-polarised): 26 s on 4 vCPUs (AMD EPYC).", "r²SCAN+rVV10 single point, 4 runs (11 atoms): from 4 s (5×5×5 k-mesh, light settings) to 14 s (5×5×5 k-mesh, spin-polarised, light settings) on 16 vCPUs (AMD EPYC), summing to 43 s.", "r²SCAN+rVV10 relaxation (11 atoms, 5×5×5 k-mesh, 4 steps): 14 s on 16 vCPUs (AMD EPYC).", "r²SCAN+rVV10 single point with band energies (11 atoms, 180 k-points, bands at 241 k-points): 21 s on 16 vCPUs (AMD EPYC).", "Together these used 23 vCPU-minutes."]}}